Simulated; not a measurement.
{"formula": "LaRh2Ga2", "space_group": "P4/nmm", "property": "Bader charges", "method": {"name": "r²SCAN, with Bader's analysis of the density", "program": "our DFT code", "known_error": "In our tests on over 100 crystals, our DFT code's and VASP's mean charges of an element differed by 0.01 e in the median, and by about 0.3 e at most, in perchlorates, where our DFT code's match a calculation with all the electrons."}, "notes": ["Sites are numbered by element in the order of the structure's list, and are given only where an element's atoms differ by 0.05 e or more.", "A Bader charge is not an oxidation state: in a salt it's usually smaller, and in an alloy it also counts how the atoms share the space.", "Our own script averages the atoms' charges, and gives any maximum of the density on a bond between two like atoms of a non-metal or metalloid to those atoms.", "Electrons between the atoms, as in an electride, count as an atom's unless the density has a maximum there."], "caution": "The crystal's structure or ground state is in some doubt; see the notes after the results.", "structure": {"origin_choice": 2, "cell": {"a": 4.334, "c": 10.019}, "sites": [["La", "2c", 0.25, 0.25, 0.2392], ["Rh", "2a", 0.75, 0.25, 0], ["Rh", "2c", 0.25, 0.25, 0.6266], ["Ga", "2b", 0.75, 0.25, 0.5], ["Ga", "2c", 0.25, 0.25, 0.8776]], "relaxed_in": "r²SCAN", "starting_structure": "a calculated one from the Open Quantum Materials Database"}, "values": {"mean_charges_e": {"La": 1.61, "Rh": -1.01, "Ga": 0.2}, "charges_of_unlike_sites_e": {"Rh1": -0.85, "Rh2": -1.17, "Ga1": 0.24, "Ga2": 0.16}, "mean_basin_volumes_Å3": {"La": 21.2, "Rh": 21.4, "Ga": 15.1}}, "ground_state": {"method": "r²SCAN", "program": "our DFT code", "energy_above_hull_meV_per_atom": 12, "magnetic_order": "none"}, "notes_on_the_results": {"notes": ["The remaining notes are on the crystal's structure and ground state.", "The crystal lies 12 meV per atom above another structure of this formula, one from OQMD in space group I4/mmm."]}, "run_times": {"this_property": ["Our DFT code, r²SCAN single point with Bader charges (10 atoms, 486 k-points): 46 s on 4 vCPUs (AMD EPYC)."]}}